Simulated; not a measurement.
{"reaction": "SiMe3(iPr) → SiMe3 + iPr", "what": "Loss of iPr from isopropyltrimethylsilane as a radical, in the gas", "ligands": {"Me": "methyl", "iPr": "isopropyl"}, "about": "Each species is calculated as one uncharged molecule in vacuum, in its lowest form found, whatever its form in a real solid, liquid or vapour. Molecules are chosen to fill series, and some have never been made.", "series": ["Loss of iPr from MMe3(iPr) as a radical, in the gas", "Loss of X from SiMe3X as a radical, in the gas", "Loss of iPr from Si(iPr)Z3 as a radical, in the gas"], "method": {"program": "The DFT code, in Gaussian basis sets, with all electrons and scalar relativity (X2C).", "structures": "Shapes, conformers and spins were searched with the learned potential OrbMol-v2. The lowest few of each spin were then relaxed in PBE0-D3(BJ), which also gave the harmonic vibrations. That used x2c-TZVPPall on C and H, and the energies' basis on other atoms.", "energies": "Single points on those structures, each with a search for lower electronic states, in x2c-TZVPPall (quadruple zeta from K on) with added diffuse functions, and with no counterpoise correction. Open shells are unrestricted, and so is a singlet where that lowers it. Each species has the spin that is lowest in ωB97M-V, which is the main method. ωB97M(2) is a double hybrid.", "CCSD(T)": "On restricted Hartree–Fock orbitals, in x2c-TZVPPall, plus MP2's change on going to x2c-QZVPPall with added diffuse functions. Hf to Hg instead have cc-pwCVTZ-PP and cc-pwCVQZ-PP, with core potentials. The valence is correlated, with any shells just under it, and the rest is frozen. It isn't extrapolated to a complete basis.", "thermal_terms": "An ideal gas at 1 bar, of rigid rotors with PBE0-D3(BJ)'s unscaled harmonic vibrations. The entropy of modes under about 100 cm⁻¹ is damped by Grimme's formula. Only one conformer counts, so entropies and free energies of floppy molecules are rough. All the methods share these terms, and the spin–orbit shift.", "charges_and_bond_orders": "Intrinsic charges and spin populations come from the DFT code's own form of intrinsic atomic orbitals, and bond orders are Wiberg–Mayer indices in similar orbitals.", "spin_orbit_coupling": "Only degenerate radicals' first-order lowering is counted, from their PBE0 orbitals, or for a free atom from the DFT code's built-in PBE atom."}, "check_against_measurements": "On 36 measured main-group bond enthalpies (nearly all to H, halogens or alkyls, and none of them to Ga or In), ωB97M-V is off by a mean of 10 kJ/mol (3.1%), and passes the marks that were set beforehand. Its changes between like molecules are 18% off, and 40 of the 40 clear ones have the right sign. The other methods' mean errors are PBE0-D3(BJ) 4.7% on 39, r²SCAN-D4 5.4% on 39, ωB97M(2) 3.3%, CCSD(T) 3.3% on 38. Cases that the two ωB97M functionals were probably fitted to don't count for those.", "check_of_the_search": "Of 139 random reactions that were searched again, with 2.5 times the effort and other random starts, 0 of 263 species and 2 of 32 saddles came out over 4 kJ/mol lower. The largest fall in a barrier was 41 kJ/mol (13%). The reaction enthalpies moved by a mean of 0.1 kJ/mol (0.04%). That leaves out 1 whose repeat hadn't ended.", "products_less_reactants": {"enthalpy_at_298_K_kJ_per_mol": {"ωB97M-V": 361.2, "PBE0-D3(BJ)": 333.4, "r²SCAN-D4": 316.4, "ωB97M(2)": 361.7, "CCSD(T)": 356.3}, "agreement": "The 5 values agree on its sign. They span 45 kJ/mol, or 13% of ωB97M-V's.", "its_parts_kJ_per_mol": {"ωB97M-V electronic energy": 375.3, "spin–orbit shift": 0.0, "PBE0-D3(BJ) zero-point energy": -17.9, "heating to 298 K": 3.9}, "PBE0-D3(BJ)_entropy_at_298_K_J_per_mol_K": 193, "ωB97M-V_Gibbs_energy_at_1_bar_kJ_per_mol": {"298 K": 304, "500 K": 264, "700 K": 226}, "D3(BJ)_dispersion's_part_of_PBE0's_value_kJ_per_mol": 17.0}, "the_broken_bond_in_PBE0-D3(BJ)": {"ligand": "iPr", "distances_Å": {"Si–C": 1.893}, "bond_order": 0.85, "relaxed_force_constant_N_per_m": 265, "ligand's_intrinsic_charge_e": -0.28, "ligand's_Bader_charge_e": -0.7, "electronic_energy_to_part_the_unrelaxed_fragments_kJ_per_mol": 386, "their_relaxation_afterwards_kJ_per_mol": {"the rest": -1, "the ligand": -39}}, "ceilings_on_the_rate": {"method": "A rough ceiling, as no path was searched: the equilibrium constant, times the rate at which the two products would rejoin if every collision of hard spheres 5 Å across did so, and at most kT/h. A barrier to rejoining, a change of spin or the need to line up makes the real rate lower, perhaps by powers of ten. It's the forward rate alone, in the high-pressure limit, so a small molecule at a reactor's pressure can be far slower, and a surface far faster. The rates aren't checked against measurements, and an error of 10 kJ/mol changes one 8-fold at 300 °C. The methods share their entropies, whose error can be tenfold too, and isn't in the spread.", "200 °C": {"log10_of_the_rate_per_s": {"ωB97M-V": -19.9, "PBE0-D3(BJ)": -16.8, "r²SCAN-D4": -14.9, "ωB97M(2)": -19.9, "CCSD(T)": -19.3}, "spread_across_methods_in_powers_of_ten": 5.0, "in_ωB97M-V": {"set_by": "the products' parting", "ΔH_kJ_per_mol": 360, "log10_of_the_prefactor_of_exp(−ΔH/RT)_per_s": 19.9}}, "300 °C": {"log10_of_the_rate_per_s": {"ωB97M-V": -13.0, "PBE0-D3(BJ)": -10.4, "r²SCAN-D4": -8.9, "ωB97M(2)": -13.0, "CCSD(T)": -12.5}, "spread_across_methods_in_powers_of_ten": 4.1, "in_ωB97M-V": {"set_by": "the products' parting", "ΔH_kJ_per_mol": 360, "log10_of_the_prefactor_of_exp(−ΔH/RT)_per_s": 19.8}}, "400 °C": {"log10_of_the_rate_per_s": {"ωB97M-V": -8.1, "PBE0-D3(BJ)": -6.0, "r²SCAN-D4": -4.6, "ωB97M(2)": -8.2, "CCSD(T)": -7.7}, "spread_across_methods_in_powers_of_ten": 3.5, "in_ωB97M-V": {"set_by": "the products' parting", "ΔH_kJ_per_mol": 359, "log10_of_the_prefactor_of_exp(−ΔH/RT)_per_s": 19.7}}}, "species": [{"species": "SiMe3(iPr)", "name": "isopropyltrimethylsilane", "formula": "C6H16Si", "spin": "singlet", "starts_relaxed": {"by the learned potential": 24, "by DFT, until clearly higher": 1}, "in_PBE0-D3(BJ)": {"bonds_to_the_centre": [{"ligand": "Me", "count": 3, "distances_Å": {"Si–C": 1.877}, "bond_order": 0.9, "relaxed_force_constant_N_per_m": 281, "ligand's_intrinsic_charge_e": -0.3}, {"ligand": "iPr", "count": 1, "distances_Å": {"Si–C": 1.893}, "bond_order": 0.85, "relaxed_force_constant_N_per_m": 265, "ligand's_intrinsic_charge_e": -0.28}], "angles_degrees": {"C–Si–C": [109, 110]}, "centre's_charge_e": {"intrinsic": 1.17, "Bader": 2.83}, "dipole_moment_D": 0.13, "highest_filled_level_eV": -7.5, "orbital_gap_eV": 7.26, "zero_point_energy_kJ_per_mol": 536.4, "entropy_at_298_K_J_per_mol_K": 430, "strongest_harmonic_infrared_bands_[cm⁻¹,km/mol]": [[852, 142], [866, 123], [1270, 90], [3028, 79], [3127, 71]], "atoms_Å": "Si 0.000 0.000 0.000; C 1.114 -1.456 -0.401; H 2.144 -1.125 -0.553; H 1.116 -2.187 0.411; H 0.793 -1.968 -1.311; C 0.670 0.885 1.513; H 1.702 1.203 1.350; H 0.658 0.232 2.390; H 0.083 1.775 1.751; C -0.020 1.186 -1.455; H -0.394 0.703 -2.360; H -0.650 2.055 -1.254; H 0.988 1.550 -1.667; C -2.693 0.511 0.755; C -1.752 -0.622 0.354; C -2.327 -1.413 -0.817; H -2.331 1.058 1.628; H -2.813 1.231 -0.059; H -3.689 0.129 0.996; H -1.655 -1.303 1.210; H -3.323 -1.800 -0.580; H -1.700 -2.265 -1.087; H -2.430 -0.785 -1.706"}}, {"species": "SiMe3", "name": "trimethylsilicon", "formula": "C3H9Si", "spin": "doublet", "⟨S²⟩_in_ωB97M-V": 0.751, "starts_relaxed": {"by the learned potential": 16, "by DFT, until clearly higher": 1}, "in_PBE0-D3(BJ)": {"bonds_to_the_centre": [{"ligand": "Me", "count": 3, "distances_Å": {"Si–C": 1.879}, "bond_order": 0.93, "relaxed_force_constant_N_per_m": 273, "ligand's_intrinsic_charge_e": -0.28}], "angles_degrees": {"C–Si–C": [110]}, "centre's_charge_e": {"intrinsic": 0.85, "Bader": 2.1}, "centre's_intrinsic_spin_population": 0.89, "dipole_moment_D": 0.73, "highest_filled_level_eV": -5.2, "orbital_gap_eV": 3.71, "zero_point_energy_kJ_per_mol": 287.4, "entropy_at_298_K_J_per_mol_K": 337, "strongest_harmonic_infrared_bands_[cm⁻¹,km/mol]": [[725, 30], [860, 192], [1261, 46], [3029, 30], [3112, 22]], "atoms_Å": "Si 0.000 0.000 0.000; C 0.054 0.152 1.872; H -0.564 -0.611 2.349; H 1.072 0.048 2.250; H -0.323 1.133 2.182; C 1.090 1.308 -0.794; H 0.731 2.309 -0.529; H 1.080 1.225 -1.882; H 2.124 1.222 -0.457; C -1.767 0.159 -0.618; H -2.412 -0.603 -0.177; H -2.173 1.140 -0.350; H -1.819 0.059 -1.704"}}, {"species": "iPr", "name": "isopropyl radical", "formula": "C3H7", "smiles": "C[CH]C", "spin": "doublet", "⟨S²⟩_in_ωB97M-V": 0.754}], "run_times": ["search over shapes, conformers and spins, with the learned potential OrbMol-v2, 3 runs (10 to 23 atoms): 12 to 57 s each on 4 vCPUs (AMD EPYC, Intel Xeon).", "PBE0-D3(BJ) relaxations and vibrations, in the DFT code (23 atoms): 83 s on 8 vCPUs (AMD EPYC).", "single points in four functionals, with PBE0's charges and bond orders, in the DFT code (23 atoms): 95 s on 8 vCPUs (AMD EPYC).", "PBE0-D3(BJ) relaxations and vibrations, in the DFT code, 2 runs (10 to 13 atoms): 15 to 30 s each on 4 vCPUs (AMD EPYC).", "single points in four functionals, with PBE0's charges and bond orders, in the DFT code, 2 runs (10 to 13 atoms): 28 to 47 s each on 4 vCPUs (AMD EPYC).", "CCSD(T) in a triple-zeta basis, and MP2 in a quadruple-zeta one, in the DFT code, 2 runs (13 to 23 atoms): 43 to 365 s each on 16 vCPUs (AMD EPYC).", "CCSD(T) in a triple-zeta basis, and MP2 in a quadruple-zeta one, in the DFT code (10 atoms): 24 s on 8 vCPUs (AMD EPYC).", "PBE0-D3(BJ) single points of the two unrelaxed fragments, in the DFT code (13 atoms): 7 s on 4 vCPUs (AMD EPYC)."]}